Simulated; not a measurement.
{"formula": "Y2MgCu2", "space_group": "Cmmm", "property": "relaxed structure and formation energy", "method": {"name": "r²SCAN", "program": "dft", "known_error": "On alloys and other crystals with few anions or none in our tests, it missed measured formation enthalpies by 0.05 eV per atom and volumes by 1.5% on average. Its competing phases and elements may have used any of our builds. Put on one zero, their energies agreed within 0.13 meV per atom in nine of ten, but about one magnetic run in fifty ended in another state."}, "notes": ["A learned potential took the relaxation's first steps, and DFT finished it. No distortion of lower symmetry was looked for, except any that an order of spins or orbitals brings, so the crystal may be unstable against one.", "The hull is built from a list of measured and predicted phases of these elements, in the same method. Most of those were relaxed by a learned potential and then loosely by DFT, which in a few left the potential's cell as it was.", "In our tests the cohesive energies of 22 transition metals missed by 0.4 eV per atom on average, and a compound carries its elements' errors in proportion.", "The states at the Fermi level are averaged over about 0.1 eV.", "The formation energy is relative to hcp Y (ferromagnetic in r²SCAN, unlike the real metal; the moments lower that metal by about 40 meV per Y atom), hcp Mg and fcc Cu."], "structure": {"cell": {"a": 4.214, "b": 14.289, "c": 3.637}, "sites": [["Y", "4i", 0, 0.1378, 0], ["Mg", "2c", 0.5, 0, 0.5], ["Cu", "4j", 0, 0.2992, 0.5]], "relaxed_in": "r²SCAN", "before_relaxation": {"source": "a calculated one from the Alexandria database", "space_group": "Cmmm", "cell": {"a": 4.317, "b": 14.201, "c": 3.606}, "sites": [["Y", "4i", 0, 0.1375, 0], ["Mg", "2c", 0.5, 0, 0.5], ["Cu", "4j", 0, 0.2998, 0.5]]}}, "values": {"formation_energy_eV_per_atom": -0.229, "energy_above_hull_meV_per_atom": 0, "cohesive_energy_eV_per_atom": 3.78, "band_gap_eV": 0.0, "states_at_fermi_level_per_eV_per_atom": 0.72, "unenhanced_sommerfeld_coefficient_mJ_per_K2_per_mol_of_atoms": 1.71, "density_g_per_cm3": 4.99, "volume_Å3_per_atom": 21.91, "magnetic_order": "none", "dimensions_of_bonding": 3, "is_polar": false, "nearest_neighbours_Å": {"Cu–Cu": 2.53, "Mg–Cu": 2.87, "Y–Cu": 2.93}, "neighbours": {"Y": "6 Cu (4 at 2.93 and 2 at 2.94 Å), 4 Mg at 3.41 Å and 2 Y at 3.64 Å", "Mg": "2 Cu at 2.87 Å (180° apart), 8 Y at 3.41 Å and 2 Mg at 3.64 Å [distorted cuboctahedron]", "Cu": "2 Cu at 2.53 Å (113° apart), 1 Mg at 2.87 Å and 6 Y (4 at 2.93 and 2 at 2.94 Å)"}, "lowest_mixture_of_other_formulas": [{"formula": "YMgCu", "space_group": "P-62m", "share_of_atoms": 0.6, "formation_energy_eV_per_atom": -0.203, "structure_is_from": "the Materials Project"}, {"formula": "YCu", "space_group": "Pnma", "share_of_atoms": 0.4, "formation_energy_eV_per_atom": -0.242, "structure_is_from": "the Materials Project"}], "energy_above_that_mixture_meV_per_atom": -10}, "measured": ["Measured on Y2MgCu2 (P4/mbm): volume 21.76 Å³/atom (diffraction)."], "notes_on_the_results": {"notes": ["Another structure of this formula, a measured one (COD 7222594) in space group P4/mbm, lies 3 meV per atom below the crystal, which counts as a tie, and its volume is about 2% smaller.", "No lower state came from starting with parallel or opposed spins."]}, "run_times": {"relaxation_and_ground_state": ["The learned potential PET-MAD, first guess at the structure, which DFT may not use (5 atoms): 13 s on 4 vCPUs (AMD EPYC).", "r²SCAN single point, 11 runs: from 7 s (5 atoms, 320 k-points, light settings) to 24 s (10 atoms, 160 k-points, spin-polarised, light settings) on 4 vCPUs (AMD EPYC), summing to 2.5 min.", "r²SCAN single point, 2 runs (10 atoms, spin-polarised, light settings): 10 s (168 k-points) and 11 s (192 k-points) on 16 vCPUs (AMD EPYC).", "r²SCAN relaxation (5 atoms, 336 k-points, 6 steps): 18 s on 4 vCPUs (AMD EPYC).", "r²SCAN single point with band energies (5 atoms, 384 k-points, bands at 328 k-points): 14 s on 4 vCPUs (AMD EPYC).", "Together these used 19 vCPU-minutes."]}}